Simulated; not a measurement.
{"formula": "CaMnIn4S8", "space_group": "R3m", "property": "magnetic moments under pressure", "method": {"name": "r²SCAN, from cells of slightly less and more volume with the shape and atoms relaxed, at 0 K", "program": "dft", "known_error": "In our tests of r²SCAN on three strongly magnetic metals, the net moment's fall with pressure was within 12% of the measured one in two of them, but three times too small in YFe₂, and in 29 crystals whose d ln m/d ln V was 1 or more, another meta-GGA found no magnetic order in half, and typically differed by a factor of two in the rest."}, "notes": ["The remaining notes are on the crystal's structure and ground state.", "r²SCAN can give a metal moments that are too large, or that the real one lacks, and can choose the wrong order."], "caution": "The crystal's structure or ground state is in some doubt; see the notes after the results.", "structure": {"cell": {"a": 7.788, "c": 18.86}, "sites": [["Ca", "3a", 0, 0, 0], ["Mn", "3a", 0, 0, 0.376], ["In", "3a", 0, 0, 0.7606], ["In", "9b", 0.162, 0.838, 0.2148], ["S", "3a", 0, 0, 0.1398], ["S", "3a", 0, 0, 0.624], ["S", "9b", 0.1531, 0.8469, 0.4657], ["S", "9b", 0.1852, 0.8148, 0.9602]], "relaxed_in": "r²SCAN", "starting_structure": "a calculated one from the Alexandria database"}, "values": {"log_moment_slope_with_log_volume": 0.05, "hydrostatic_bulk_modulus_GPa": 66.9}, "ground_state": {"method": "r²SCAN", "program": "dft", "energy_above_hull_meV_per_atom": 65, "magnetic_order": "antiferromagnetic"}, "notes_on_the_results": {"notes": ["With 2% less and more volume (steps of 0.02 in ln V), and the shape and atoms relaxed, in the same magnetic order, the pressure changes by +1.40 and −1.28 GPa, which is a bulk modulus of 66.9 GPa. Each 1% of volume changes a by 0.29% and c by 0.41%.", "The integral of the spin density's size, which is 0.35 μB per atom, changes by −0.10% when squeezed and by +0.09% when stretched, so d ln m/d ln V is 0.05.", "The remaining notes are on the crystal's structure and ground state.", "The ground state's bands, in r²SCAN, touch or overlap only slightly, and that functional can close a real gap."]}, "run_times": {"this_property": ["r²SCAN relaxation in a fixed cell, 9 runs (28 atoms, 150 k-points, spin-polarised): from 99 s (3 steps) to 2.7 min (4 steps) on 16 vCPUs (AMD EPYC), summing to 19 min."]}}